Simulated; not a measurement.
{"series": "Core levels after a step on Ge(100)-(2×1), with one H on each dimer atom: MMe₃ binds at Ge–H and loses Me as CH₄", "what_changes": "the central atom M", "about": "These values are gathered from the members' own records, and the series may have further members that aren't given here. A pair of members is compared in the methods that have both. The methods disagree on it if two put it in opposite orders, each by more than any stated margin, and it's otherwise too close to tell if one is within that margin. Signs are counted likewise. A percentage is null where the mean size is within the margin. Agreement between methods doesn't show that they're right.", "quantities": [{"quantity": "C 1s binding energy from the clean face's vacuum level, in eV", "methods_and_checks": ["Plane-wave PAW DFT in VASP 6.6.1, as the difference of total energies with and without a core hole, corrected on a surface for the hole's periodic images. Each functional takes the same structure, which r²SCAN+rVV10 in our DFT code relaxed, mostly from a learned potential's proposal. Each element's binding energies are tied to one measured line, so the functionals' agreement on their size shows little, and it's their changes between members that test them. The runs have a frozen core, and on our test molecules r²SCAN's 2p shifts of Al, Si, P and S were on average 6 to 7% larger than all-electron PySCF's, by up to 0.6 eV, and some metals' were off by as large a share or more. A small shift whose initial- and final-state parts nearly cancel can be off by a larger one. A member with unlike atoms of an element gives the sort that its note names. Unless the quantity names an element, that atom can be of another element from one member to the next, as the one that binds comes first. Outside metals each face has its own zero, its vacuum level, so a change of binding energy between faces includes that of their potentials, and spectra wouldn't show it as it stands. Members can differ in their site and coverage, and their own records have the known errors."], "members": [{"member": "Al (monomer)", "note": "1s of C in C2H6Al, bonded to 3 H and Al; its sort is unchecked against measurements", "r²SCAN": 288.53, "HSE06": 288.55, "PBEsol": 288.58}, {"member": "Ga", "note": "1s of C in C2H6Ga, bonded to 3 H and Ga; its sort is unchecked against measurements", "r²SCAN": 288.4, "HSE06": 288.42, "PBEsol": 288.45}, {"member": "In", "note": "1s of C in C2H6In, bonded to 3 H and In; its sort is unchecked against measurements", "r²SCAN": 288.24, "HSE06": 288.28, "PBEsol": 288.32}], "agreement": {"margin": 0.1, "all methods": {"on_each_member's_sign": {"agree": 3, "disagree": 0}, "on_each_pair's_order": {"agree": 3, "disagree": 0}}, "HSE06 against r²SCAN": {"on_each_member's_sign": {"agree": 3, "disagree": 0}, "on_each_pair's_order": {"agree": 3, "disagree": 0}, "mean_difference": 0.0267, "mean_absolute_difference_as_percent_of_the_mean_size": 0.0, "mean_absolute_difference_in_changes_between_members_as_percent_of_their_mean_size": 6.9}, "PBEsol against r²SCAN": {"on_each_member's_sign": {"agree": 3, "disagree": 0}, "on_each_pair's_order": {"agree": 3, "disagree": 0}, "mean_difference": 0.06, "mean_absolute_difference_as_percent_of_the_mean_size": 0.0, "mean_absolute_difference_in_changes_between_members_as_percent_of_their_mean_size": 10.3}}}, {"quantity": "shift from the substrate's own line, of a surface atom that the species has changed, in eV", "methods_and_checks": ["Plane-wave PAW DFT in VASP 6.6.1, as the difference of total energies with and without a core hole, corrected on a surface for the hole's periodic images. Each functional takes the same structure, which r²SCAN+rVV10 in our DFT code relaxed, mostly from a learned potential's proposal. Each element's binding energies are tied to one measured line, so the functionals' agreement on their size shows little, and it's their changes between members that test them. The runs have a frozen core, and on our test molecules r²SCAN's 2p shifts of Al, Si, P and S were on average 6 to 7% larger than all-electron PySCF's, by up to 0.6 eV, and some metals' were off by as large a share or more. A small shift whose initial- and final-state parts nearly cancel can be off by a larger one. A member with unlike atoms of an element gives the sort that its note names. Unless the quantity names an element, that atom can be of another element from one member to the next, as the one that binds comes first. Outside metals each face has its own zero, its vacuum level, so a change of binding energy between faces includes that of their potentials, and spectra wouldn't show it as it stands. Members can differ in their site and coverage, and their own records have the known errors."], "members": [{"member": "Al (monomer)", "note": "3d5/2 of surface Ge bonded to 3 Ge, and to Al of the species; its sort is unchecked against measurements", "r²SCAN": -0.25, "HSE06": -0.23, "PBEsol": -0.23}, {"member": "Ga", "note": "3d5/2 of surface Ge bonded to 3 Ge, and to Ga of the species; its sort is unchecked against measurements", "r²SCAN": -0.19, "HSE06": -0.17, "PBEsol": -0.17}, {"member": "In", "note": "3d5/2 of surface Ge bonded to 3 Ge, and to In of the species; its sort is unchecked against measurements", "r²SCAN": -0.22, "HSE06": -0.19, "PBEsol": -0.19}], "agreement": {"margin": 0.1, "all methods": {"on_each_member's_sign": {"agree": 3, "disagree": 0}, "on_each_pair's_order": {"agree": 0, "disagree": 0, "too_close_to_tell": 3}}, "HSE06 against r²SCAN": {"on_each_member's_sign": {"agree": 3, "disagree": 0}, "on_each_pair's_order": {"agree": 0, "disagree": 0, "too_close_to_tell": 3}, "mean_difference": 0.0233, "mean_absolute_difference_as_percent_of_the_mean_size": 10.6, "mean_absolute_difference_in_changes_between_members_as_percent_of_their_mean_size": null}, "PBEsol against r²SCAN": {"on_each_member's_sign": {"agree": 3, "disagree": 0}, "on_each_pair's_order": {"agree": 0, "disagree": 0, "too_close_to_tell": 3}, "mean_difference": 0.0233, "mean_absolute_difference_as_percent_of_the_mean_size": 10.6, "mean_absolute_difference_in_changes_between_members_as_percent_of_their_mean_size": null}}}]}